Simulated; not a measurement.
{"formula": "K2Pb2Ti2O7", "space_group": "P-3", "property": "effective masses", "method": {"name": "r²SCAN without spin–orbit coupling or phonons, as the bare bands' conductivity masses, averaged over each edge's carriers at 300 K", "program": "The DFT code and BoltzTraP2 26.3.1", "known_error": "In our tests against HSE06 with spin–orbit coupling, r²SCAN's mean masses were 8% off for the electrons of 12 semiconductors and 13% off for the holes of nine, which were mostly too light."}, "notes": ["A carrier's mass is the harmonic mean over directions.", "The distance to the next band is the least at one k-point, among the states within 0.1 eV of the edge.", "Spin–orbit coupling on its heavy atoms can change the masses markedly.", "Coordinates of k are in the reciprocal axes of the conventional cell.", "The remaining notes are on the crystal's structure and ground state.", "In a wide-gap oxide of Ti, V, Nb, Ta, Mo or W, the gap in r²SCAN is typically 0 to 15% below the measured edge of absorption, by our tests.", "With spin–orbit coupling a gap in r²SCAN is usually too narrow, so it needn't be nearer the real one than the gap without."], "values": {"electron_mass_mₑ": 0.73, "electron_masses_by_direction_mₑ": {"in the ab plane": 0.68, "along c": 0.85}, "electron_density_of_states_mass_mₑ": 1.1, "effective_density_of_conduction_states_at_300_K_per_cm3": 3e+19, "conduction_bottom_at": "near k = (0.67, −0.33, 0.07)", "distance_to_the_next_conduction_band_eV": 0.68, "hole_mass_mₑ": 1.4, "hole_masses_by_direction_mₑ": {"in the ab plane": 1.4, "along c": 1.4}, "hole_density_of_states_mass_mₑ": 1.3, "effective_density_of_valence_states_at_300_K_per_cm3": 3.7e+19, "valence_top_at": "Γ", "distance_to_the_next_valence_band_eV": 0.42}, "structure": {"cell": {"a": 5.921, "c": 8.058}, "sites": [["K", "2d", "1/3", "2/3", 0.4255], ["Pb", "2d", "1/3", "2/3", 0.8675], ["Ti", "2c", 0, 0, 0.2293], ["O", "1a", 0, 0, 0], ["O", "6g", 0.1094, 0.33, 0.7029]], "relaxed_in": "r²SCAN", "starting_structure": "a calculated one, made by putting other elements into a structure from the Materials Project or the Crystallography Open Database and relaxing it with the learned potential PET-OMat"}, "ground_state": {"method": "r²SCAN", "program": "dft", "energy_above_hull_meV_per_atom": 0, "magnetic_order": "none"}, "run_times": {"this_property": ["r²SCAN single point with band energies, 2 runs (13 atoms, 36 k-points): 9 s (bands at 1 k-point) and 14 s (bands at 43 k-points) on 4 vCPUs (Intel Xeon).", "r²SCAN single point with band energies, 4 runs (13 atoms, 36 k-points): from 9 s (bands at 218 k-points) to 15 s (bands at 279 k-points) on 16 vCPUs (AMD EPYC), summing to 46 s.", "BoltzTraP2, band interpolation and Boltzmann transport (13 atoms, 4 bands, 504 irreducible k-points): 6 s on 4 vCPUs (AMD EPYC).", "Together these used 14 vCPU-minutes."]}}